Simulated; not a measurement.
{"formula": "Hg3O2Cl2", "space_group": "P2_1/c", "property": "refractive index and optical absorption", "method": {"name": "r²SCAN by independent particles, moved to HSE06's gap, without excitons, local fields, phonons or spin–orbit coupling", "program": "dft", "known_error": "In our tests on 54 crystals with direct gaps over 1.2 eV, it missed the refractive index measured below the gap by 3% on average, while Abbe numbers were about a quarter too high, and absorption near the edge was often only half the measured."}, "notes": ["The onsets share the error of HSE06's gap. In our tests on 150 semiconductors to which it gave 1 to 4 eV, HSE06 missed the measured gap by 0.3 eV on average, and was up to about 1 eV too narrow in ionic ones."], "caution": "Some of these results are doubtful; see the notes after them.", "structure": {"cell": {"a": 6.314, "b": 6.947, "c": 6.903, "beta": 113.52}, "sites": [["Hg", "2a", 0, 0, 0], ["Hg", "4e", 0.4188, 0.1388, 0.7643], ["O", "4e", 0.3283, 0.1039, 0.0625], ["Cl", "4e", 0.2161, 0.6234, 0.9523]], "relaxed_in": "r²SCAN", "starting_structure": "a calculated one from the Materials Project"}, "values": {"refractive_index_at_long_wavelengths": 2.28, "electronic_permittivity": 5.21, "refractive_index_at_589_nm": 2.48, "refractive_index_at_589_nm_by_polarisation": {"at 9° from a": 2.45, "nearly perpendicular to the ab plane": 2.49, "along b": 2.5}, "birefringence_at_long_wavelengths": 0.08, "birefringence_at_589_nm": 0.048, "abbe_number": null, "onset_of_direct_absorption_at_1_per_μm_eV": 1.84, "onset_above_band_gap_eV": 0.49, "onset_of_direct_absorption_at_10_per_μm_eV": 2.88, "direct_absorption_at_589_nm_per_μm": 2.4, "efficiency_of_an_ideal_solar_cell_0.5_μm_thick_by_direct_absorption_percent": 21.1}, "ground_state": {"method": "r²SCAN", "program": "dft", "energy_above_hull_meV_per_atom": 9, "magnetic_order": "none"}, "notes_on_the_results": {"notes": ["Every transition is moved up by 0.76 eV, which makes the least direct gap 1.34 eV, as in HSE06. That is also its band gap.", "The transition across r²SCAN's least direct gap, at Γ, is forbidden or nearly so: its Kane energy 2|p|²/m is under 0.01 eV. The first transition at that point whose mean Kane energy is 1 eV or more lies 0.89 eV higher.", "Direct absorption that is under 1 per μm, but can still matter in a thick piece, begins at the least direct gap of 1.34 eV.", "Some polarisation reaches 1 per μm at 1.80 eV, and at 1.92 eV all of them do, a spread of 0.13 eV. The first polarisation lies at 23° from c and the last nearly perpendicular to the bc plane, 71° apart.", "Up to 8 eV, the mean ε₂, smoothed, has peaks of 3.6 at 4.3 eV and 4.7 at 7.7 eV.", "Light of 589 nm lies above the direct gap, so the index there is the real part of a complex one, which we haven't tested and which can change fast with the wavelength. The mean index rises by 0.0639 from 656 to 486 nm, for an Abbe number of 23.2, which doesn't count, since the crystal absorbs at or near those wavelengths.", "Sunlight (AM1.5G) offers 34.9 mA/cm² above the band gap of 1.34 eV, of which a film 500 nm thick on a mirror, with no reflection at its front, absorbs 22.1. With only the radiative loss of a perfect absorber with that gap, a film's efficiency would be 21.1%. That is as uncertain as the absorption near the edge.", "The shift exceeds the gap that it corrects, so the strength of the absorption near the edge is uncertain. If p, d or f levels of Hg form a band edge, spin–orbit coupling mixes them, which can brighten a weak or forbidden transition, though not one that parity forbids, and can shrink the spread between polarisations.", "Spin–orbit coupling, which is left out, narrows the least direct gap by 0.06 eV, and may move the onsets by as much.", "The remaining notes are on the crystal's structure and ground state.", "Another structure of this formula, a measured one (COD 2106236) in space group P2_1/c too but with its atoms arranged differently, lies 8 meV per atom below the crystal.", "At its size, the gap in r²SCAN is typically 20 to 40% too narrow, by our tests, and can be under half the real one."]}, "run_times": {"this_property": ["HSE06 single point with band energies (14 atoms, 56 k-points, bands at 5 k-points): 50 s on 16 vCPUs (AMD EPYC).", "r²SCAN single point with independent-particle optics, 2 runs (14 atoms, 120 k-points): 26 s (1 k-point for the optics, 20 empty bands) and 9.4 min (54 empty bands) on 4 vCPUs (AMD EPYC).", "Together these used 53 vCPU-minutes."]}}